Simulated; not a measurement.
{"formula": "La2Mo3O12", "space_group": "C2/c", "property": "lattice thermal conductivity", "of": {"temperature_K": 300}, "method": {"name": "the phonons' Boltzmann equation with three-phonon, four-phonon and isotope scattering, and wave-like tunnelling between branches, on forces from r²SCAN", "program": "The DFT code, phono3py 4.13 and FourPhonon 1.3, with our own scripts for the force constants", "known_error": "In our test of r²SCAN near 300 K on 44 crystals that are bonded in three dimensions, it lay typically 13% above single crystals' measured values and 50% above polycrystals', and one in ten was off by a factor of 2."}, "notes": ["The crystal is taken as perfectly ordered, and any mixing of its elements on one kind of site, as in a solid solution, would usually lower the conductivity, and greatly if their masses differ widely.", "The conductivity is a mean over directions, for the perfect lattice as it is at 0 K, whether or not that survives to this temperature.", "The force constants were fitted to the forces in 70 randomly displaced supercells, with Born charges found by perturbation theory with r²SCAN.", "The strongest bonds set the cubic forces' share, which says little of a loosely held atom.", "The carriers' medians are weighted by the heat that each mode carries, and that of the free path needn't be the product of the other two. These medians follow whichever modes still carry the heat, so more scattering can raise them.", "Branches are counted from the lowest at each wavevector.", "The phonons' mesh has 126 wavevectors, and a listed mode's share of the heat is that of all its equivalent wavevectors together. The modes nearest Γ also stand for the longer waves that the mesh misses, so their shares, and those of the lowest frequencies, depend on the mesh. The four-phonon rates are sampled at random, so the lifetime and share of a mode that is scattered mostly that way can be far off.", "Tunnelling between branches is in the conductivity, and is left out of the shares of the heat and of the medians.", "An element's sites are numbered in the order in which the structure lists them.", "Wavevectors q are in the reciprocal axes of the conventional cell.", "The remaining notes are on the crystal's structure and ground state.", "In a wide-gap oxide of Ti, V, Nb, Ta, Mo or W, the gap in r²SCAN is typically 0 to 15% below the measured edge of absorption, by our tests."], "structure": {"cell": {"a": 7.594, "b": 11.909, "c": 12.035, "beta": 108.26}, "sites": [["La", "8f", 0.1706, 0.1236, 0.0908], ["Mo", "4e", 0, 0.8751, 0.25], ["Mo", "8f", 0.1656, 0.3708, 0.5746], ["O", "8f", 0.0169, 0.447, 0.9007], ["O", "8f", 0.0621, 0.2748, 0.4616], ["O", "8f", 0.1203, 0.2036, 0.8797], ["O", "8f", 0.157, 0.0442, 0.4576], ["O", "8f", 0.1622, 0.0385, 0.7168], ["O", "8f", 0.232, 0.1978, 0.291]], "relaxed_in": "r²SCAN", "starting_structure": "a calculated one from the Materials Project"}, "values": {"conductivity_W_per_m_K": 1.4, "conductivity_by_axis_W_per_m_K": {"a": 1.7, "b": 1.3, "c": 1.3}, "isotopically_pure_conductivity_W_per_m_K": 1.4, "conductivity_in_100_nm_grains_W_per_m_K": 1.2, "conductivity_by_axis_within_one_100_nm_grain_W_per_m_K": {"a": 1.4, "b": 1.2, "c": 1.1}, "frequency_below_which_heat_is_carried_in_100_nm_grains_cm-1": {"50%": 51, "90%": 291}, "percent_of_heat_by_the_lowest_three_branches_in_100_nm_grains": 50, "lattice_thermal_diffusivity_mm2_per_s": 0.68, "isochoric_heat_capacity_MJ_per_m3_K": 2.06, "heat_carriers": {"median_free_path_nm": 8.8, "median_speed_km_per_s": 2.1, "median_lifetime_ps": 4.0, "percent_of_heat_capacity_that_carries_half_the_heat": 0.72}, "frequency_below_which_heat_is_carried_cm-1": {"50%": 44, "90%": 238}, "percent_of_heat_by_frequency_cm-1": {"0 to 50": 57, "50 to 100": 21, "100 to 150": 7, "150 to 200": 3, "200 to 250": 3, "250 to 300": 2, "300 to 350": 2, "350 to 400": 2, "over 400": 4}, "percent_of_heat_by_branch": {"1": 24, "2": 24, "3": 10, "4": 3, "5": 2, "6": 2, "7 to 102": 34}, "modes_that_carry_the_most_heat": [{"branch": 1, "at": "q = (0, 0, 1/3)", "equivalent_wavevectors": 2, "frequency_cm-1": 21, "speed_km_per_s": 2.5, "lifetime_ps": 33, "percent_of_heat": 5.5}, {"branch": 1, "at": "q = (1/7, 0, 0)", "equivalent_wavevectors": 2, "frequency_cm-1": 14, "speed_km_per_s": 2.2, "lifetime_ps": 64, "percent_of_heat": 5.0}, {"branch": 3, "at": "q = (1/7, 0, 0)", "equivalent_wavevectors": 2, "frequency_cm-1": 33, "speed_km_per_s": 4.5, "lifetime_ps": 13, "percent_of_heat": 4.2}, {"branch": 2, "at": "q = (1/7, 0, 0)", "equivalent_wavevectors": 2, "frequency_cm-1": 17, "speed_km_per_s": 2.5, "lifetime_ps": 31, "percent_of_heat": 3.1}, {"branch": 2, "at": "q = (0, 1/3, 0)", "equivalent_wavevectors": 2, "frequency_cm-1": 23, "speed_km_per_s": 2.3, "lifetime_ps": 18, "percent_of_heat": 2.7}, {"branch": 2, "at": "q = (1/7, 0, −1/3)", "equivalent_wavevectors": 2, "frequency_cm-1": 26, "speed_km_per_s": 2.9, "lifetime_ps": 12, "percent_of_heat": 2.6}, {"branch": 2, "at": "q = (1/7, 1/3, 0)", "equivalent_wavevectors": 4, "frequency_cm-1": 27, "speed_km_per_s": 2.4, "lifetime_ps": 11, "percent_of_heat": 2.6}, {"branch": 2, "at": "q = (0, 0, 1/3)", "equivalent_wavevectors": 2, "frequency_cm-1": 23, "speed_km_per_s": 2.4, "lifetime_ps": 16, "percent_of_heat": 2.4}], "heat_capacity_weighted_anharmonic_linewidth_percent_of_frequency": 3.3, "cubic_forces_at_classical_thermal_displacements_percent_of_harmonic": 14, "four_phonon_percent_of_heat_carrying_phonons_scattering": 15, "tunnelling_percent_of_conductivity": 31}, "ground_state": {"method": "r²SCAN", "program": "dft", "energy_above_hull_meV_per_atom": 0, "magnetic_order": "none"}, "notes_on_the_results": {"notes": ["The conductivity would be 16% higher without four-phonon scattering, and unchanged in the relaxation-time approximation.", "Our own correction for the longest sound waves, which phono3py's mesh samples poorly, gives 11% of the conductivity.", "The grains' walls are taken to scatter every phonon. The conductivity in grains includes 0.44 W/(m K) of tunnelling, which was calculated again with the walls' scattering added to the modes' widths. The values by axis within one grain include tunnelling.", "Tunnelling isn't calculated again for the mean values without four-phonon scattering and with one isotope of each element, but is held at 0.44 W/(m K).", "By the fitted force constants, the lowest optical mode at Γ is 46 cm⁻¹, moving the atoms mostly along a, with 47% of its kinetic energy on La, 33% on Mo (31% on Mo2) and 20% on O; and the lowest mode of the waves that double the cell, at q = (0, 0, 1/2), is 30 cm⁻¹, moving the atoms mostly along a, with 38% of its kinetic energy on La, 38% on Mo (27% on Mo2 and 11% on Mo1) and 24% on O. Under 40 cm⁻¹ the fit can be off by tens of cm⁻¹, and can hide a weak instability. A mode can be low because its atoms are heavy, so these shares needn't show which atom is held most loosely.", "A separate calculation of its harmonic spectrum, by frozen waves, found no imaginary mode at its own wavevectors."]}, "run_times": {"this_property": ["Drawing of randomly displaced supercells: 4 s on 4 vCPUs (AMD EPYC).", "r²SCAN single point, 63 runs: from 16 s (102 atoms, 1 k-point) to 3.5 min (136 atoms, 2 k-points) on 4 vCPUs, summing to 51 min.", "r²SCAN single point, 4 runs (170 atoms, 2 k-points): 3 to 4 s each on one H100 GPU, summing to 14 s.", "r²SCAN single point, 7 runs (170 atoms): from 9 s (1 k-point) to 32 s (2 k-points) on 16 vCPUs, summing to 2.1 min.", "r²SCAN DFPT permittivity and Born charges with their ground state (34 atoms, 18 k-points, further k-points of its own for the field's response): 98 s on 4 vCPUs (Intel Xeon 6975P-C).", "phono3py and FourPhonon, phonon Boltzmann transport with three-phonon scattering and randomly sampled four-phonon processes, after a fit of force constants to given forces (34 atoms, 126 three-phonon q-points): 13 min on 16 vCPUs (AMD EPYC).", "Together these used 7.6 vCPU-hours and 14 s of an H100."]}}